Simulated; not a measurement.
{"property": "binding energies and charge levels of a defect pair", "host": "wurtzite GaN", "formula": "GaN", "space_group": "P6_3mc", "defect": "As on a site of N next to P on a site of N", "symbol": "As_N–P_N", "method": "The defects' values and the gaps are calculated by DFT, and not measured. The main ones are the hybrid HSE06's, with r²SCAN's beside them where those were obtained. The program is the DFT code, a plane-wave PAW code, at 420 eV, with one mean-value k-point in each supercell. In every functional the cell is held at r²SCAN's lattice, and the host's sites and the distances between them are r²SCAN's. At each charge r²SCAN relaxed many starts in the small cell (sites, bonds made or broken, spins and random moves), and the best of those in the main cell. HSE06 then relaxed the best few at the charges that might be stable, with further starts where a carrier might settle on one atom. Charged cells have Kumagai and Oba's correction (Phys. Rev. B 89, 195205), by our own code, with the static permittivity. Band edges are the perfect crystal's in the same functional, a hybrid's from a coarse mesh plus r²SCAN's change to a fine one, and they aren't shifted to the measured gap. As a check of the size, r²SCAN's lowest structures were relaxed again in the large cell. There is no spin–orbit coupling, dispersion term or vibrational energy. Each run's spin is collinear and fixed. Open shells with no net spin were tried only on dangling bonds in a covalent crystal, or where some moments had turned over by themselves. Holes on separate anions were mostly tried only with parallel spins, so their net spin is undecided.", "known_error": "Against 60 measured levels of pairs, most of them in Si and none a deep one in an oxide, this method's HSE06 missed by 0.09 eV on average and by at most 0.42, so close levels or spins may be in the wrong order, and 14 of the 60 came out metastable or at or beyond a band's edge. Against 18 measured binding energies HSE06 missed by 0.21 eV on average and by at most 0.74, nearly always binding too strongly. Other functionals' values weren't checked against measurements. Levels in wide-gap oxides and nitrides are probably less sure, since they move with the share of exact exchange. The large cell moved about 95% of r²SCAN's levels and bindings by 0.09 eV or less, though it tends to move a layered host's further. Searching 61 defects again, with three times the random moves, found a lower state in HSE06 for 5 of them, by 0.2 to 0.5 eV, and at 7 of 183 stable charges.", "definitions": "The two parts are nearest neighbours of their kinds of site, and an interstitial lies beside its partner or on an atom beside it. A binding energy is the separate parts' energy less the pair's, so it's positive where they attract. At a fixed charge the parts share it in the cheapest way that their counted states allow, which may leave a hole (h⁺) or an electron (e⁻) to the crystal. At a given Fermi level each has its own stable charge, and electrons come and go at that level. A neutral defect is the lowest of its neutral state and its charged ones with their carriers given to the crystal, at the band's edge or self-trapped. Each charge has the lowest sites, shape and spin that were found for it, so a level may join states on unlike sites. Levels are thermodynamic. Stable charges, structures and unlabelled values are HSE06's. A level at or just beyond an edge is of a localised state, and may lie inside the real gap, above all where HSE06's is too narrow. Another functional's values are for the same charges, from its own valence band, and may lie outside its own gap. They're left out where no such state was obtained in it, or its lowest isn't counted. A state isn't counted if a carrier has over 30% of its weight spread on the far half of the atoms, so shallow, hydrogen-like levels are missing, and such a donor or acceptor shows as charged across the gap. Nor is one in which the host breaks down at an extreme charge, by joining its anions with more holes than the parts bring or by further atoms leaving their sites, though most that have a milder charge's shape do count, as do most pairs with v_O at +2. Such states weren't searched in full. A state's energy is its cell's less the perfect cell's, with its electrons exchanged at the valence band's top and no reservoir for its atoms. Its nearest atoms are in Å from its middle. An atom's moment is the spin in its share of the cell, which can be a neighbour's dangling bond's. A small v is a vacancy.", "notes_with_values_in_HSE06_unless_they_name_another_method": [], "band_gap_eV": {"HSE06": 3.2, "r2SCAN": 2.35}, "binding_energies": {"at_fixed_charge": [{"reaction": "As_N(+1) + P_N(+1) → As_N–P_N(+2)", "binding_eV": {"HSE06": 1.44, "r2SCAN": 0.93, "r2SCAN_in_the_large_cell": 0.95}}, {"reaction": "As_N(+1) + P_N(0) → As_N–P_N(+1)", "binding_eV": {"HSE06": 0.62, "r2SCAN": 0.5, "r2SCAN_in_the_large_cell": 0.55}}, {"reaction": "As_N(0) + P_N(0) → As_N–P_N(0)", "binding_eV": {"HSE06": -0.02, "r2SCAN": -0.02, "r2SCAN_in_the_large_cell": 0.02}}], "by_fermi_level_in_HSE06": [{"fermi_level": "the valence band's top", "reaction": "As_N(+1) + P_N(+1) → As_N–P_N(+2)", "binding_eV": {"HSE06": 1.44}}, {"fermi_level": "mid-gap", "reaction": "As_N(0) + P_N(0) → As_N–P_N(0)", "binding_eV": {"HSE06": -0.02}}, {"fermi_level": "the conduction band's bottom", "reaction": "As_N(0) + P_N(0) → As_N–P_N(0)", "binding_eV": {"HSE06": -0.02}}], "between_neutral_defects_in_HSE06": {"binding_eV": {"HSE06": -0.02}, "with_their_carriers_in_the_crystal": []}, "further_apart_in_r2SCAN": {"charge": 0, "about": "Some pairings beyond nearest neighbours, on the nearest pair's kinds of site, each relaxed once at its spin, with no search. A negative energy means that it's bound more strongly.", "pairings": [{"sites_apart_Å": 4.5, "energy_above_the_nearest_pair_eV": {"r2SCAN": -0.09}}, {"sites_apart_Å": 4.5, "energy_above_the_nearest_pair_eV": {"r2SCAN": -0.08}}, {"sites_apart_Å": 4.5, "energy_above_the_nearest_pair_eV": {"r2SCAN": -0.07}}, {"sites_apart_Å": 4.5, "energy_above_the_nearest_pair_eV": {"r2SCAN": -0.05}}]}}, "stable_charges_in_HSE06": [2, 1, 0], "charge_transition_levels": [{"transition": "(+2/+1)", "above_valence_band_eV": {"HSE06": 0.98, "r2SCAN": 0.34, "r2SCAN_in_the_large_cell": 0.34}, "below_conduction_band_in_HSE06_eV": 2.22}, {"transition": "(+1/0)", "above_valence_band_eV": {"HSE06": 1.04, "r2SCAN": 0.59, "r2SCAN_in_the_large_cell": 0.59}, "below_conduction_band_in_HSE06_eV": 2.15}], "parts_alone": {"As_N": {"stable_charges_in_HSE06": [1, 0], "charge_transition_levels": [{"transition": "(+1/0)", "above_valence_band_eV": {"HSE06": 0.4, "r2SCAN": 0.06, "r2SCAN_in_the_large_cell": 0.05}, "below_conduction_band_in_HSE06_eV": 2.79}]}, "P_N": {"stable_charges_in_HSE06": [1, 0], "charge_transition_levels": [{"transition": "(+1/0)", "above_valence_band_eV": {"HSE06": 0.16, "r2SCAN": -0.08, "r2SCAN_in_the_large_cell": -0.07}, "below_conduction_band_in_HSE06_eV": 3.04}]}}, "states": [{"method": "HSE06", "charge": 3, "stable_for_fermi_levels_eV": null, "net_spin_μB": 1, "structure": "One As lies 0.46 Å from a 4-fold site of N, with 1 P at 2.33 Å and 4 Ga at 2.34 to 2.53 Å. One P lies 0.39 Å from a 4-fold site of N, with 4 Ga at 2.25 to 2.59 Å and 1 As at 2.33 Å. Those two atoms are 2.33 Å apart. Its largest moments, in μB, are 0.43 on As.", "energy_eV": {"HSE06": -4841.659}, "of_which_Kumagai_Oba_correction_eV": 1.927}, {"method": "HSE06", "charge": 2, "stable_for_fermi_levels_eV": [0.0, 0.98], "net_spin_μB": 0, "structure": "One As lies 0.40 Å from a 4-fold site of N, with 4 Ga at 2.32 to 2.55 Å and 1 P at 2.41 Å. One P lies 0.40 Å from a 4-fold site of N, with 4 Ga at 2.26 to 2.52 Å and 1 As at 2.41 Å. Those two atoms are 2.41 Å apart.", "energy_eV": {"HSE06": -4842.181}, "of_which_Kumagai_Oba_correction_eV": 0.976, "nearest_atoms": ["As -1.21 0.00 -0.01", "P 1.21 0.00 0.01", "Ga 1.56 -2.07 0.85", "Ga 0.06 1.58 1.16", "Ga 1.57 0.08 -2.23", "Ga -1.56 -2.12 0.86", "Ga -1.57 0.08 -2.31", "Ga 3.31 1.13 0.82", "Ga -3.33 1.15 0.83"], "next_state_found": {"method": "HSE06", "higher_by_eV": {"HSE06": 0.16}, "net_spin_μB": 0, "structure": "One As lies 0.36 Å from a 4-fold site of N, with 4 Ga at 2.32 to 2.41 Å and 1 P at 2.42 Å. One P lies 0.41 Å from a 4-fold site of N, with 4 Ga at 2.25 to 2.56 Å and 1 As at 2.42 Å. Those two atoms are 2.42 Å apart."}}, {"method": "HSE06", "charge": 1, "stable_for_fermi_levels_eV": [0.98, 1.04], "net_spin_μB": 1, "structure": "One As lies on a 4-fold site of N, with 4 Ga at 2.28 to 2.34 Å. One P lies on a 4-fold site of N, with 4 Ga at 2.23 to 2.28 Å. Those two atoms are 3.00 Å apart. Its largest moments, in μB, are 0.30 on As and 0.25 on P.", "energy_eV": {"HSE06": -4841.202}, "of_which_Kumagai_Oba_correction_eV": 0.33, "nearest_atoms": ["As -1.50 0.00 -0.01", "P 1.50 0.00 0.01", "Ga 0.04 1.36 1.00", "Ga 1.56 -2.08 0.80", "Ga 1.57 0.04 -2.23", "Ga 3.36 1.07 0.79", "Ga -1.59 -2.13 0.82", "Ga -1.59 0.04 -2.30", "Ga -3.41 1.10 0.80"], "next_state_found": {"method": "HSE06", "higher_by_eV": {"HSE06": 0.09}, "net_spin_μB": 1, "structure": "One P lies on a 4-fold site of N, with 4 Ga at 2.23 to 2.25 Å. One As lies on a 4-fold site of N, with 4 Ga at 2.28 to 2.36 Å. Those two atoms are 3.03 Å apart. Its largest moments, in μB, are 0.32 on As and 0.23 on P."}}, {"method": "HSE06", "charge": 0, "stable_for_fermi_levels_eV": [1.04, 3.2], "net_spin_μB": 0, "structure": "One As lies on a 4-fold site of N, with 4 Ga at 2.25 to 2.27 Å. One P lies on a 4-fold site of N, with 4 Ga at 2.19 to 2.22 Å. Those two atoms are 3.29 Å apart.", "energy_eV": {"HSE06": -4840.159}, "of_which_Kumagai_Oba_correction_eV": 0, "nearest_atoms": ["As -1.64 0.00 -0.01", "P 1.64 0.00 0.01", "Ga 3.43 1.03 0.76", "Ga 0.03 1.21 0.89", "Ga 1.56 -2.08 0.76", "Ga 1.57 0.01 -2.21", "Ga -3.47 1.05 0.77", "Ga -1.60 -2.12 0.78", "Ga -1.60 0.01 -2.28"], "next_state_found": {"method": "HSE06", "higher_by_eV": {"HSE06": 0.05}, "net_spin_μB": 0, "structure": "One As lies on a 4-fold site of N, with 4 Ga at 2.26 Å. One P lies on a 4-fold site of N, with 4 Ga at 2.20 to 2.22 Å. Those two atoms are 3.29 Å apart."}}], "search": {"charges_tried": [-2, -1, 0, 1, 2, 3, 4], "r2SCAN_relaxations_in_the_small_cell": 307, "r2SCAN_relaxations_in_the_main_cell": 35, "HSE06_relaxations": 19}, "host_crystal": {"lattice": "relaxed in r²SCAN", "primitive_cell_Å": ["3.1830 0.0000 0.0000", "-1.5915 2.7566 0.0000", "0.0000 0.0000 5.1833"], "atoms_Å": ["Ga 0.0000 1.8377 0.0001", "Ga 1.5915 0.9189 2.5917", "N 0.0000 1.8377 1.9530", "N 1.5915 0.9189 4.5447"], "static_permittivity_in_r2SCAN_xx_yy_zz": [9.6, 9.6, 10.6], "supercells": {"small": {"atoms": 72, "nearest_image_Å": 9.9}, "main": {"atoms": 156, "nearest_image_Å": 12.6, "matrix": [[3, -1, 1], [-2, -3, 2], [1, -2, -2]], "k_point": [0.23, 0.27, 0.25]}, "large": {"atoms": 312, "nearest_image_Å": 16.4}}}, "run_times": ["search of many r²SCAN relaxations, four at a time, in the small cell, 9 runs (72 atoms): 360 to 1,186 s each on 16 vCPUs (AMD EPYC).", "r²SCAN relaxation, in the main cell, 40 runs: 49 to 201 s each on 8 vCPUs (AMD EPYC, Intel Xeon).", "HSE06 band edges, in the primitive cell (4 atoms): 11 s on 32 vCPUs (AMD EPYC).", "r²SCAN band edges, in the primitive cell, 2 runs (4 atoms): 6 to 9 s each on 32 vCPUs (AMD EPYC).", "HSE06 relaxation, in the main cell, 20 runs: 6 to 29 s each on one H100.", "r²SCAN relaxation, in the large cell: 58 s on 32 vCPUs (AMD EPYC).", "r²SCAN relaxation, in the large cell, 3 runs: 6 to 9 s each on one H100."]}